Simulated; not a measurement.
{"material": "NiAl(110) on Sn-ended Ti₂SnC(0001) (211 MAX structure)", "family": "metal films on conducting carbides and nitrides", "design": {"metal": "NiAl(110)", "substrate": "Ti2SnC(0001):Sn"}, "interface": "NiAl(110) on Sn-ended Ti₂SnC(0001) (211 MAX structure)", "metal_structure": "caesium chloride", "model": "A clean film on a clean face, at 0 K. It is strained to a common cell with at least six of its atoms to a layer, and never to a smaller one or a multiple of that, even where the two lattices match, so it usually meets the face at many different sites. The work of adhesion is the work to part them, or twice the metal's surface energy if that is less. The contact angle follows from it by the Young–Dupré equation.", "method": "r²SCAN+rVV10 with PAW at 450 eV, in the DFT code. The learned potential PET-MAD searched for the face's reconstruction and the film's placing, and DFT relaxed the lowest that it found, with the ceramic's lower half held and the film's outer layers rigid. There is no dipole correction. Each material's crystal and surface energy, and an insulator's band edges, were calculated once beforehand, and aren't among this design's timed runs.", "check_against_measurements": {"summary": "The work of adhesion was compared with published wetting, mostly read at second hand (Samsonov 1980, Xiao 1996, Nicholas 1998, Frage 2002, and others). Nearly all is of liquid drops, whose works were divided by 0.78, the median ratio of the liquids' measured tensions to the calculated surface energies. Only six pairs on these crystals were scored, too few for a verdict. Changes between Ag, Cu, Co and Ni on TiN were 0.89 J/m² off, against 1.68 for predicting none. The one change of substrate was 2.7 J/m² off, against a single doubtful angle for Co on ZrN, so the least change is supported only for a change of metal. On TiN and TiC, Ag, Cu, Co and Sn came out 0.5 to 1.2 J/m² too high. Pairs that reacted in the laboratory or were disputed were left out, though some are allowed here, such as Co on TiC. The angle was not scored, and the height is unchecked. Those six are all on the rock salt structure. Two that were found later, Cu on Mo₂C and Ag on Ti₂SnC, were missed by 0.1 and 0.2 J/m². The second was calculated to wet fully, so its value is just twice silver's surface energy. The other structures are unchecked, as are films of Sb, Bi and compounds.", "properties": {"work of adhesion": {"bar": "missed, with an error in a change of 1.30 J/m² where at most 0.45 was allowed, on 4 independent changes where 8 were needed", "least_change_taken_as_resolved": "1.5 J/m²"}}}, "known_limit": "The work to part is the strained film's, while the metal's surface energy is the unstrained one. The contact angle, the cap on the work of adhesion and any interface energy therefore mix the two, and may be biased where the strain changes the film's area by over 5%, as it does in this cell. The size of that bias wasn't calculated.", "warnings": ["This face's ending names its highest atoms, or an ionic crystal's highest cation, which needn't make up its whole outer plane.", "The film is perfectly ordered, and none of its elements is let gather at a face. Its contact angle is only formal."], "work_of_adhesion_J_per_m2": 2.0, "work_to_part_J_per_m2": 2.0, "work_to_part_before_sides_relax_J_per_m2": 2.48, "work_to_part_by_PET_MAD_J_per_m2": 1.5, "given_back_as_sides_relax_J_per_m2": {"film": 0.33, "ceramic": 0.15}, "contact_angle_degrees": 90, "metal_surface_energy_J_per_m2": 2.0, "ceramic_surface_energy_mean_of_both_faces_J_per_m2": 2.21, "first_layer_above_highest_ceramic_atom_angstrom": 2.43, "first_layer_to_nearest_ceramic_atom": {"Al–Ti": {"least_angstrom": 4.88, "mean_angstrom": 4.94, "film_atoms": 4, "film_atoms_near_the_least": 4, "near_means_within_angstrom": 0.35}, "Al–C": {"least_angstrom": 5.99, "mean_angstrom": 6.04, "film_atoms": 4, "film_atoms_near_the_least": 4, "near_means_within_angstrom": 0.35}, "Al–Sn": {"least_angstrom": 2.95, "mean_angstrom": 2.96, "film_atoms": 4, "film_atoms_near_the_least": 4, "near_means_within_angstrom": 0.35}, "Ni–Ti": {"least_angstrom": 4.55, "mean_angstrom": 4.93, "film_atoms": 4, "film_atoms_near_the_least": 1, "near_means_within_angstrom": 0.35}, "Ni–C": {"least_angstrom": 5.61, "mean_angstrom": 5.99, "film_atoms": 4, "film_atoms_near_the_least": 1, "near_means_within_angstrom": 0.35}, "Ni–Sn": {"least_angstrom": 2.51, "mean_angstrom": 2.59, "film_atoms": 4, "film_atoms_near_the_least": 4, "near_means_within_angstrom": 0.35}}, "in_the_top_angstrom_of_a_cell_of_the_bare_face": "1 Sn", "area_angstrom2": 43.1, "film_principal_strains": [-0.0236, -0.0434], "angle_as_laid_between_film_shortest_in_plane_bond_and_face_shortest_repeat_degrees": 25.3, "k_mesh": [5, 3, 1], "crystals": ["Ti₂SnC is indexed in P63/mmc, with a = 3.156 Å, c = 13.692 Å, as DFT relaxed it. It started from the Materials Project's entry mp-3871, which PET-MAD relaxed first.", "NiAl is indexed in Pm-3m, with a = 2.857 Å, as DFT relaxed it. It started from the Crystallography Open Database's entry 9008802, which PET-MAD relaxed first."], "structure_relaxed_by_PET_MAD": {"cell_angstrom": [[0.0, 5.467, 0.0], [-7.89, 2.733, 0.0], [0.0, 0.0, 31.092]], "elements": ["Ti", "Ti", "Ti", "Ti", "Ti", "C", "C", "C", "C", "C", "Ti", "Ti", "Ti", "Ti", "Ti", "Sn", "Sn", "Sn", "Sn", "Sn", "Ti", "Ti", "Ti", "Ti", "Ti", "C", "C", "C", "C", "C", "Ti", "Ti", "Ti", "Ti", "Ti", "Sn", "Sn", "Sn", "Sn", "Sn", "Al", "Al", "Al", "Al", "Ni", "Ni", "Ni", "Ni", "Al", "Al", "Al", "Al", "Ni", "Ni", "Ni", "Ni", "Al", "Al", "Al", "Al", "Ni", "Ni", "Ni", "Ni", "Al", "Al", "Al", "Al", "Ni", "Ni", "Ni", "Ni"], "positions_angstrom": [[-4.734, 4.556, 5.5], [-6.312, 7.289, 5.5], [-7.89, 4.556, 5.5], [-1.578, 4.556, 5.5], [-3.156, 1.822, 5.5], [-4.734, 2.733, 6.545], [-6.312, 5.467, 6.545], [-7.89, 2.733, 6.545], [-1.578, 2.733, 6.545], [-3.156, 5.467, 6.545], [-3.156, 3.645, 7.696], [-4.734, 6.378, 7.696], [-6.312, 3.645, 7.696], [-7.89, 6.378, 7.696], [-1.578, 0.912, 7.696], [-4.734, 4.556, 10.012], [-6.312, 7.289, 10.012], [0.0, 1.822, 10.012], [-1.578, 4.556, 10.012], [-3.156, 1.822, 10.012], [-3.157, 3.651, 12.351], [-4.729, 6.384, 12.351], [-6.306, 3.646, 12.346], [0.002, 3.653, 12.343], [-1.58, 0.913, 12.346], [-4.732, 2.738, 13.478], [-6.308, 5.473, 13.465], [0.002, 5.468, 13.465], [-1.579, 2.741, 13.465], [-3.154, 5.471, 13.478], [-4.738, 4.564, 14.594], [-6.31, 7.29, 14.594], [-7.889, 4.564, 14.557], [-1.576, 4.558, 14.595], [-3.148, 1.831, 14.594], [-3.194, 3.634, 16.949], [-4.693, 6.37, 16.942], [-6.348, 3.646, 16.864], [-7.886, 6.373, 16.965], [-1.54, 0.91, 16.868], [-1.935, 4.97, 19.45], [-1.936, 7.68, 19.461], [-5.895, 7.704, 19.453], [-5.894, 10.413, 19.459], [0.027, 3.595, 19.488], [0.034, 6.332, 19.091], [-3.978, 6.32, 19.453], [-3.854, 9.054, 19.463], [0.032, 4.989, 21.465], [0.031, 7.66, 21.465], [-3.914, 7.688, 21.503], [-3.914, 4.958, 21.502], [-1.914, 9.058, 21.502], [-1.966, 6.324, 21.542], [-5.915, 6.325, 21.503], [-5.859, 9.057, 21.54], [-1.939, 4.957, 23.572], [-1.939, 7.691, 23.572], [-5.884, 7.691, 23.572], [-5.884, 10.424, 23.572], [0.034, 3.591, 23.572], [0.034, 6.324, 23.572], [-3.911, 6.324, 23.572], [-3.911, 9.057, 23.572], [0.034, 4.957, 25.592], [0.034, 7.691, 25.592], [-3.911, 7.691, 25.592], [-3.911, 4.957, 25.592], [-1.939, 9.057, 25.592], [-1.939, 6.324, 25.592], [-5.884, 6.324, 25.592], [-5.884, 9.057, 25.592]]}, "structure_relaxed_by_DFT": {"cell_angstrom": [[0.0, 5.467, 0.0], [-7.89, 2.733, 0.0], [0.0, 0.0, 31.092]], "elements": ["Ti", "Ti", "Ti", "Ti", "Ti", "C", "C", "C", "C", "C", "Ti", "Ti", "Ti", "Ti", "Ti", "Sn", "Sn", "Sn", "Sn", "Sn", "Ti", "Ti", "Ti", "Ti", "Ti", "C", "C", "C", "C", "C", "Ti", "Ti", "Ti", "Ti", "Ti", "Sn", "Sn", "Sn", "Sn", "Sn", "Al", "Al", "Al", "Al", "Ni", "Ni", "Ni", "Ni", "Al", "Al", "Al", "Al", "Ni", "Ni", "Ni", "Ni", "Al", "Al", "Al", "Al", "Ni", "Ni", "Ni", "Ni", "Al", "Al", "Al", "Al", "Ni", "Ni", "Ni", "Ni"], "positions_angstrom": [[-4.734, 4.556, 5.5], [-6.312, 7.289, 5.5], [-7.89, 4.556, 5.5], [-1.578, 4.556, 5.5], [-3.156, 1.822, 5.5], [-4.734, 2.733, 6.545], [-6.312, 5.467, 6.545], [-7.89, 2.733, 6.545], [-1.578, 2.733, 6.545], [-3.156, 5.467, 6.545], [-3.156, 3.645, 7.696], [-4.734, 6.378, 7.696], [-6.312, 3.645, 7.696], [-7.89, 6.378, 7.696], [-1.578, 0.912, 7.696], [-4.734, 4.556, 10.012], [-6.312, 7.289, 10.012], [0.0, 1.822, 10.012], [-1.578, 4.556, 10.012], [-3.156, 1.822, 10.012], [-3.156, 3.641, 12.326], [-4.73, 6.375, 12.326], [-6.305, 3.64, 12.319], [0.002, 3.644, 12.319], [-1.581, 0.906, 12.319], [-4.733, 2.728, 13.451], [-6.306, 5.463, 13.442], [0.002, 5.458, 13.436], [-1.58, 2.73, 13.442], [-3.153, 5.461, 13.451], [-4.736, 4.549, 14.556], [-6.309, 7.28, 14.554], [-7.888, 4.548, 14.52], [-1.576, 4.547, 14.555], [-3.149, 1.816, 14.556], [-3.179, 3.632, 16.886], [-4.698, 6.367, 16.88], [-6.34, 3.635, 16.799], [-7.883, 6.366, 16.911], [-1.535, 0.902, 16.802], [-1.945, 4.999, 19.399], [-1.939, 7.699, 19.401], [-5.905, 7.733, 19.396], [-5.91, 10.431, 19.398], [0.02, 3.618, 19.417], [0.019, 6.34, 18.972], [-3.987, 6.342, 19.376], [-3.864, 9.076, 19.384], [0.023, 5.016, 21.38], [0.023, 7.675, 21.376], [-3.921, 7.71, 21.417], [-3.924, 4.98, 21.418], [-1.919, 9.081, 21.422], [-1.982, 6.344, 21.479], [-5.928, 6.347, 21.421], [-5.859, 9.078, 21.477], [-1.947, 4.979, 23.489], [-1.947, 7.712, 23.489], [-5.892, 7.712, 23.489], [-5.892, 10.445, 23.489], [0.025, 3.612, 23.489], [0.025, 6.345, 23.489], [-3.92, 6.345, 23.489], [-3.92, 9.079, 23.489], [0.025, 4.979, 25.51], [0.025, 7.712, 25.51], [-3.92, 7.712, 25.51], [-3.92, 4.979, 25.51], [-1.947, 9.079, 25.51], [-1.947, 6.345, 25.51], [-5.892, 6.345, 25.51], [-5.892, 9.079, 25.51]]}, "run_times": ["search of a film's placings with PET-MAD (72 atoms): 41 s on 16 vCPUs (AMD EPYC).", "r²SCAN+rVV10 relaxation of a slab, 5 runs (32 to 72 atoms): 42 to 250 s each on 16 vCPUs (AMD EPYC, Intel Xeon)."]}